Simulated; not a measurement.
{"material": "amorphous Ti₀.₇Mg₀.₃O₁.₇ on In₂AsP", "family": "amorphous insulators on silicon, germanium and other cubic channels", "design": {"channel": "In2AsP", "host": "Ti", "guest": "Mg", "share": 0.3, "nitrogen": 0}, "what": "one cell of amorphous Ti₀.₇Mg₀.₃O₁.₇", "formula": "Mg12Ti28O68", "method": "Quenched from the melt with the learned potential PET-MAD, which also gave the vibrations, and relaxed with its cell in r²SCAN (our DFT code). The gap with vibrations is from one snapshot, so its difference from the gap at rest is noisy. A gap is at Γ. It passes over one filled level for every 20 anions, and up to as many empty ones that are spread over fewer than ten atoms. The number of empty levels that are passed over is 0 in r²SCAN, 0 in HSE06, and in dielectric-dependent PBE0 0 at rest and 2 in the snapshot. So those four gaps may not all end on the same level. With no empty level passed over in each, and the same filled ones, the gaps would be 3.43, 4.66, 5.29 and 4.84 eV. Our DFT code is version 0.2.0, and VASP is version 6.6.1, in our patched build r10. PET-MAD gives forces in two ways, as the gradient of its energy and by a quicker direct prediction, which needn't agree with it. This cell was quenched with the gradient, and the glasses in the method's own check against measurements with the direct forces. The optical permittivity is from r²SCAN in VASP.", "check_against_measurements": {"summary": "This method failed its check, against internal photoemission from one group on 12 channels and photoemission from seven groups on silicon. Between channels, a change in the insulator's conduction edge over the channel's valence edge was 0.68 eV off (root mean square), where 0.5 was allowed and predicting no change gives 0.70. A change of insulator was 0.69 eV off for electrons, against 0.64, and 0.87 for holes, against 0.92. Without silica, both were about twice as far off as predicting no change. Against internal photoemission, the conduction edges of insulators other than silica lay 0.5 eV too low on silicon, on average, and 0.5 eV too high on germanium. Barriers for holes were 0.7 eV too high on average, and Al₂O₃'s and HfO₂'s on silicon 0.9 to 2.3 eV too high. Nine of the alloy channels weren't compared, SiGe among them. The channel's gap, which the barrier for electrons subtracts, is unchecked, as are the density, the permittivity and the bonds.", "properties": {}}, "caveats": ["By our own rule, a cell is partly crystallised if its cations' strongest Bragg peak is over half a perfect crystal's. Glassy ones have 0.15 to 0.4 of it, and some lie between.", "The hybrid's gaps of these glasses can miss those of real films by about 2 eV either way. Silica's is 9.9 eV against a measured 8.9 (Afanas'ev and Stesmans, 2000)."], "quench_ps": 14.7, "partly_crystallised": false, "density_g_cm3": 3.41, "optical_permittivity_zz": 4.227, "gap_ev": {"r2scan": 3.431, "hse06": 4.658, "dielectric_dependent_pbe0": 5.293, "dielectric_dependent_pbe0_with_vibrations": 4.976}, "cations": {"Mg": {"anions_around": 5.333, "median_bond_angstrom": 2.064}, "Ti": {"anions_around": 5.571, "median_bond_angstrom": 1.923}}, "largest_force_left_ev_angstrom": 0.023, "structure_from_learned_potential": {"lattice_angstrom": [[10.963, 0.0, 0.0], [0.0, 10.963, 0.0], [0.0, 0.0, 10.963]], "sites_fractional": [["Ti", 0.7791, 0.535, 0.5621], ["Mg", 0.8501, 0.1874, 0.1743], ["Ti", 0.9115, 0.2625, 0.4419], ["O", 0.3062, 0.3892, 0.6721], ["Mg", 0.3078, 0.0517, 0.8521], ["O", 0.399, 0.8582, 0.6101], ["Mg", 0.5781, 0.8623, 0.172], ["Ti", 0.2615, 0.8562, 0.4875], ["O", 0.7217, 0.7985, 0.7408], ["O", 0.9076, 0.0771, 0.3141], ["O", 0.8372, 0.3276, 0.3038], ["Ti", 0.9913, 0.6992, 0.0203], ["O", 0.4648, 0.0024, 0.1848], ["O", 0.1375, 0.5324, 0.5498], ["O", 0.7322, 0.8764, 0.2695], ["O", 0.8152, 0.9317, 0.5065], ["Ti", 0.7822, 0.9363, 0.6722], ["O", 0.0727, 0.1817, 0.1414], ["Mg", 0.5568, 0.112, 0.0718], ["Ti", 0.3153, 0.5531, 0.5654], ["Mg", 0.9932, 0.8612, 0.5245], ["Ti", 0.6691, 0.2671, 0.6339], ["O", 0.0689, 0.2055, 0.421], ["O", 0.9297, 0.6134, 0.6327], ["Ti", 0.2423, 0.2352, 0.115], ["O", 0.9406, 0.7732, 0.1643], ["O", 0.1086, 0.9427, 0.4046], ["Mg", 0.8573, 0.6902, 0.7873], ["Ti", 0.5968, 0.55, 0.1613], ["O", 0.3652, 0.5326, 0.1907], ["O", 0.1733, 0.6744, 0.1441], ["O", 0.6689, 0.6624, 0.5427], ["O", 0.8743, 0.06, 0.0475], ["O", 0.943, 0.8897, 0.7026], ["O", 0.1558, 0.8406, 0.6149], ["Ti", 0.8026, 0.1667, 0.8976], ["O", 0.7639, 0.1852, 0.4968], ["Ti", 0.3572, 0.7593, 0.7432], ["O", 0.298, 0.6922, 0.4743], ["Ti", 0.0815, 0.0807, 0.3098], ["Ti", 0.512, 0.3435, 0.9471], ["O", 0.4522, 0.613, 0.6548], ["O", 0.2485, 0.3395, 0.2441], ["O", 0.1843, 0.3631, 0.0125], ["O", 0.0422, 0.6946, 0.8351], ["Ti", 0.4062, 0.2568, 0.6889], ["Ti", 0.0444, 0.0652, 0.9975], ["O", 0.8425, 0.7173, 0.9628], ["O", 0.0194, 0.8889, 0.9578], ["O", 0.3592, 0.0912, 0.6837], ["O", 0.72, 0.5569, 0.7391], ["Ti", 0.6079, 0.6665, 0.6953], ["O", 0.4298, 0.2593, 0.0711], ["O", 0.5943, 0.4663, 0.0186], ["O", 0.786, 0.2473, 0.7487], ["O", 0.8647, 0.3436, 0.0768], ["O", 0.5707, 0.0115, 0.4243], ["O", 0.5751, 0.4357, 0.277], ["O", 0.4689, 0.241, 0.3356], ["O", 0.2643, 0.8602, 0.8322], ["O", 0.3904, 0.4685, 0.9085], ["Ti", 0.7399, 0.0163, 0.3596], ["O", 0.246, 0.0783, 0.0203], ["O", 0.2696, 0.1034, 0.2554], ["Ti", 0.3358, 0.7092, 0.1812], ["Ti", 0.5982, 0.9242, 0.865], ["Ti", 0.2608, 0.3985, 0.8483], ["O", 0.4853, 0.0277, 0.9058], ["O", 0.7628, 0.5786, 0.1816], ["O", 0.6722, 0.4013, 0.5407], ["O", 0.833, 0.5731, 0.4062], ["O", 0.6554, 0.9068, 0.0198], ["O", 0.5077, 0.775, 0.8195], ["Mg", 0.8317, 0.8849, 0.0556], ["Ti", 0.0913, 0.885, 0.7992], ["Ti", 0.2802, 0.9608, 0.1423], ["Ti", 0.4001, 0.4012, 0.2972], ["O", 0.0857, 0.4429, 0.8083], ["O", 0.9244, 0.4017, 0.5249], ["O", 0.6596, 0.2206, 0.9714], ["O", 0.2476, 0.6216, 0.7341], ["O", 0.3308, 0.2464, 0.849], ["O", 0.7648, 0.0166, 0.8318], ["O", 0.1176, 0.0431, 0.8283], ["O", 0.9964, 0.5306, 0.0589], ["O", 0.3511, 0.8261, 0.0653], ["Ti", 0.4755, 0.0172, 0.5829], ["Mg", 0.8295, 0.7225, 0.3012], ["Mg", 0.6529, 0.2887, 0.3537], ["Ti", 0.0832, 0.5772, 0.7154], ["O", 0.0334, 0.4865, 0.2899], ["O", 0.5215, 0.1974, 0.5718], ["O", 0.2881, 0.8334, 0.2887], ["O", 0.5239, 0.6988, 0.1895], ["O", 0.6086, 0.9868, 0.6766], ["O", 0.1124, 0.955, 0.1637], ["Mg", 0.1704, 0.4934, 0.1584], ["Mg", 0.005, 0.3716, 0.959], ["O", 0.3439, 0.0134, 0.4574], ["O", 0.5474, 0.3126, 0.7678], ["Mg", 0.0932, 0.8008, 0.2616], ["Ti", 0.8856, 0.4606, 0.1871], ["Ti", 0.4341, 0.0822, 0.3319], ["Ti", 0.0061, 0.5559, 0.4398], ["O", 0.0069, 0.7217, 0.4033], ["O", 0.6836, 0.1322, 0.2436], ["O", 0.9731, 0.2011, 0.9086], ["O", 0.3759, 0.4537, 0.4469]]}, "structure_after_r2scan": {"lattice_angstrom": [[10.845, 0.161, 0.022], [0.161, 11.101, 0.069], [0.022, 0.069, 11.005]], "sites_fractional": [["Ti", 0.7807, 0.5372, 0.569], ["Mg", 0.8529, 0.1874, 0.1725], ["Ti", 0.9089, 0.2711, 0.45], ["O", 0.3089, 0.3945, 0.6771], ["Mg", 0.3034, 0.0518, 0.8487], ["O", 0.4062, 0.8604, 0.6039], ["Mg", 0.5754, 0.8552, 0.1652], ["Ti", 0.2667, 0.8559, 0.4844], ["O", 0.7269, 0.8003, 0.7398], ["O", 0.9076, 0.0628, 0.3049], ["O", 0.8381, 0.3277, 0.3071], ["Ti", 0.993, 0.6978, 0.0237], ["O", 0.4664, 0.9997, 0.183], ["O", 0.14, 0.537, 0.5526], ["O", 0.7251, 0.8724, 0.2691], ["O", 0.8155, 0.9343, 0.5034], ["Ti", 0.7826, 0.9368, 0.6699], ["O", 0.0687, 0.181, 0.146], ["Mg", 0.564, 0.1037, 0.0674], ["Ti", 0.3199, 0.554, 0.5696], ["Mg", 0.9971, 0.8616, 0.5228], ["Ti", 0.6667, 0.2686, 0.6353], ["O", 0.0598, 0.1995, 0.4205], ["O", 0.9293, 0.6173, 0.6376], ["Ti", 0.2359, 0.2331, 0.1187], ["O", 0.9394, 0.774, 0.1652], ["O", 0.1122, 0.9395, 0.4029], ["Mg", 0.8546, 0.6852, 0.795], ["Ti", 0.5982, 0.5445, 0.163], ["O", 0.3586, 0.5335, 0.1974], ["O", 0.1715, 0.6776, 0.1334], ["O", 0.6687, 0.6664, 0.5454], ["O", 0.8747, 0.0597, 0.0454], ["O", 0.9483, 0.8971, 0.6978], ["O", 0.1644, 0.841, 0.6152], ["Ti", 0.8057, 0.1624, 0.8936], ["O", 0.7617, 0.1931, 0.4952], ["Ti", 0.354, 0.7642, 0.7345], ["O", 0.3043, 0.6929, 0.4787], ["Ti", 0.0775, 0.0774, 0.3092], ["Ti", 0.5163, 0.3401, 0.952], ["O", 0.4545, 0.6149, 0.6599], ["O", 0.2496, 0.3379, 0.2427], ["O", 0.1802, 0.361, 0.0155], ["O", 0.0409, 0.6976, 0.8366], ["Ti", 0.4021, 0.2544, 0.6906], ["Ti", 0.046, 0.0613, 0.9981], ["O", 0.8411, 0.7192, 0.9671], ["O", 0.0185, 0.8882, 0.9596], ["O", 0.3559, 0.091, 0.6793], ["O", 0.7213, 0.5621, 0.7447], ["Ti", 0.6081, 0.673, 0.697], ["O", 0.4324, 0.2525, 0.0659], ["O", 0.5971, 0.4619, 0.0236], ["O", 0.788, 0.2436, 0.7452], ["O", 0.8666, 0.3477, 0.0829], ["O", 0.5731, 0.0176, 0.4236], ["O", 0.5741, 0.4315, 0.2799], ["O", 0.4664, 0.2397, 0.3329], ["O", 0.2651, 0.8631, 0.8309], ["O", 0.3887, 0.4573, 0.9117], ["Ti", 0.7405, 0.0098, 0.3541], ["O", 0.2449, 0.0789, 0.0196], ["O", 0.2681, 0.1016, 0.2534], ["Ti", 0.3348, 0.7082, 0.1747], ["Ti", 0.5972, 0.9263, 0.8614], ["Ti", 0.2566, 0.3934, 0.8509], ["O", 0.4838, 0.0316, 0.9009], ["O", 0.7626, 0.5773, 0.1868], ["O", 0.6724, 0.4092, 0.556], ["O", 0.8345, 0.5791, 0.4111], ["O", 0.6548, 0.9128, 0.0189], ["O", 0.5065, 0.7828, 0.8146], ["Mg", 0.8337, 0.8872, 0.0503], ["Ti", 0.0895, 0.8834, 0.8016], ["Ti", 0.2831, 0.9615, 0.1398], ["Ti", 0.3983, 0.4012, 0.3014], ["O", 0.0832, 0.4472, 0.8108], ["O", 0.9266, 0.4087, 0.5296], ["O", 0.6666, 0.2179, 0.973], ["O", 0.2469, 0.628, 0.7323], ["O", 0.3138, 0.2395, 0.8436], ["O", 0.766, 0.0141, 0.8299], ["O", 0.1122, 0.0403, 0.8318], ["O", 0.9968, 0.5314, 0.0617], ["O", 0.3538, 0.8294, 0.0625], ["Ti", 0.4751, 0.0213, 0.5785], ["Mg", 0.8281, 0.7214, 0.2999], ["Mg", 0.6519, 0.2786, 0.3484], ["Ti", 0.0842, 0.5806, 0.7163], ["O", 0.0366, 0.4898, 0.2922], ["O", 0.5191, 0.2009, 0.5714], ["O", 0.2898, 0.8267, 0.2847], ["O", 0.5221, 0.6935, 0.181], ["O", 0.6073, 0.9871, 0.6767], ["O", 0.1129, 0.9554, 0.1611], ["Mg", 0.1717, 0.4953, 0.1563], ["Mg", 0.0011, 0.3728, 0.9601], ["O", 0.346, 0.0122, 0.4519], ["O", 0.5426, 0.3025, 0.7728], ["Mg", 0.0928, 0.8028, 0.2585], ["Ti", 0.8886, 0.46, 0.1921], ["Ti", 0.4346, 0.0828, 0.3267], ["Ti", 0.008, 0.5598, 0.4406], ["O", 0.0105, 0.7232, 0.4031], ["O", 0.6853, 0.1314, 0.2401], ["O", 0.9731, 0.2038, 0.913], ["O", 0.3754, 0.4518, 0.4508]]}, "run_times": ["r²SCAN and HSE06 on the channel's crystal in our DFT code (8 atoms): 118 s on 16 vCPUs (AMD EPYC).", "melt and quench of the insulator on the channel with PET-MAD, 10 runs (254 atoms): 602 to 1,450 s each on 16 vCPUs (AMD EPYC, Intel Xeon).", "r²SCAN relaxation of the stack in our DFT code, 10 runs (254 atoms): 423 to 854 s each on 16 vCPUs (AMD EPYC, Intel Xeon).", "melt, quench and vibrations of the glass with PET-MAD, on its energy's gradient, 6 runs (108 atoms): 3,245 to 3,509 s each on 4 vCPUs (AMD EPYC).", "r²SCAN relaxation of the glass in our DFT code, 6 runs (108 atoms): 197 to 455 s each on 16 vCPUs (AMD EPYC).", "levels of the glass in our DFT code, once with HSE06 and twice with dielectric-dependent PBE0, 6 runs (108 atoms): 265 to 633 s each on 16 vCPUs (AMD EPYC, Intel Xeon)."]}